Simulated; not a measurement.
{"formula": "NiPtTe2", "space_group": "R3m", "property": "orbital make-up of the electronic states", "method": {"name": "r²SCAN+rVV10, with Löwdin's projections of the states", "program": "our DFT code", "known_error": "In our tests on 61 crystals, our DFT code and VASP agreed within 0.05 eV on a centre and 1 point on a share nine times in ten, but another choice of orbitals often changes a share by 10 to 60% of itself, and typically moves a centre by 0.1 eV, or by 0.3 for an early metal's d and 0.7 for a metal's p."}, "notes": ["Our DFT code projects the states on free atoms' orbitals, made orthogonal by Löwdin's method, and our own script averages over energy, so counts and shares are approximate.", "A shell's centre is the mean energy of the middle 80% of its filled states, over all its element's atoms, and its marks are the means around their 10% and 90% points. Its count includes its share of the bonds, so a formally empty shell has one too.", "Energies are from the Fermi level, and states are counted down to −12 eV, or −17 for Te 5s and Te 5p. A shell may have gaps between its marks, so its centre is a mean and needn't be a level. Weight in a distant band can pull a mark far out, and the centre too.", "Densities of states are of both spins, and are converged to about 5%, except beside narrow peaks and in dips. Those at the Fermi level are averaged over about 0.1 eV, so beside a steep edge they take in its tail.", "The rest of the states lies in shells that aren't named, such as most elements' outer s, or in no orbital, as between the atoms. Most metals' empty p shells aren't projected on, so their neighbours' counts and shares take in part of that weight.", "These states are calculated without spin–orbit coupling, which would split Pt 5d and Te 5p."], "values": {"filled_shells": {"Ni 3d": {"electrons_per_atom": 8.9, "centre_eV": -1.92, "lower_mark_eV": -3.9, "upper_mark_eV": -1.0}, "Pt 5d": {"electrons_per_atom": 8.9, "centre_eV": -3.7, "lower_mark_eV": -5.5, "upper_mark_eV": -1.6}, "Te 5s": {"electrons_per_atom": 1.9, "centre_eV": -11.85, "lower_mark_eV": -13.0, "upper_mark_eV": -6.5}, "Te 5p": {"electrons_per_atom": 4.1, "centre_eV": -3.76, "lower_mark_eV": -6.3, "upper_mark_eV": -0.8}}, "states_at_the_fermi_level_per_eV_per_atom": 0.48, "mean_states_per_eV_per_atom_in_ranges_from_the_fermi_level": {"−1.5 to 0 eV": 0.91, "−0.3 to 0 eV": 0.53, "0 to 0.3 eV": 0.45, "0 to 1.5 eV": 0.47}, "shares_at_the_fermi_level_percent": {"Te 5p": 54, "Ni 3d": 20, "Pt 5d": 16, "Te 5s": 2, "the rest": 8}, "states_at_the_fermi_level_per_eV_per_atom_of_its_element": {"Ni 3d": 0.37, "Pt 5d": 0.31, "Te 5s": 0.02, "Te 5p": 0.51}}, "structure": {"cell": {"a": 3.879, "c": 19.667}, "sites": [["Ni", "3a", 0, 0, 0], ["Pt", "3a", 0, 0, 0.2673], ["Te", "3a", 0, 0, 0.5325], ["Te", "3a", 0, 0, 0.7212]], "relaxed_in": "r²SCAN+rVV10", "starting_structure": "a calculated one from the Alexandria database"}, "ground_state": {"method": "r²SCAN+rVV10", "program": "our DFT code", "energy_above_hull_meV_per_atom": 79, "magnetic_order": "none"}, "notes_on_the_results": {"notes": ["Within 1.5 eV of the Fermi level the density of states, per eV and atom and averaged over about 0.1 eV, is highest (2.47) at the lower end of that range. Within 1.5 eV of the Fermi level it is lowest (0.39) at +0.65 eV."]}, "run_times": {"this_property": ["Our DFT code, r²SCAN+rVV10 single point with density of states (4 atoms, 11×11×11 k-mesh, 20×20×20 k-mesh for the density of states): 23 s on 16 vCPUs (AMD EPYC)."]}}